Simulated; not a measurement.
{"formula": "Mg5ZnO6", "space_group": "C2/m", "property": "shifts of the vibrations at Γ with pressure", "method": {"name": "harmonic modes at Γ, from force constants by perturbation theory in r²SCAN, in cells with 2% less and more volume, with the shape and atoms relaxed", "program": "The DFT code, with our own scripts for the modes and their slopes", "known_error": "In our tests on 14 insulators without moments, half of 62 measured slopes, all under 10 cm⁻¹ per GPa, were met within 0.4, and nine in ten within 1.1."}, "notes": ["A Grüneisen parameter is −d ln ν/d ln V, and a slope is that times the frequency over the bulk modulus, both at zero pressure and 0 K.", "Polar modes are taken at their transverse frequencies.", "In our tests, two codes' Grüneisen parameters differed by up to 0.15 for lines above 170 cm⁻¹, and mostly by up to 0.4 for those from 90 to 150, and none under 90 was compared.", "The cell's angles change too, so the axes' changes needn't add up to the volume's.", "The remaining notes are on the crystal's structure and ground state.", "The gap in r²SCAN is typically 20 to 30% too narrow, by our tests."], "structure": {"cell": {"a": 5.164, "b": 8.94, "c": 5.163, "beta": 109.51}, "sites": [["Mg", "2a", 0, 0, 0], ["Mg", "4g", 0, 0.3346, 0], ["Mg", "4h", 0, 0.1669, 0.5], ["Zn", "2d", 0, 0.5, 0.5], ["O", "4i", 0.2467, 0, 0.7535], ["O", "8j", 0.2472, 0.1687, 0.2479]], "relaxed_in": "r²SCAN", "starting_structure": "a calculated one from the Alexandria database"}, "values": {"highest_mode_slope_cm-1_per_GPa": 4.0, "highest_mode_gruneisen_parameter": 1.18, "least_gruneisen_parameter_of_modes_from_50_cm-1": 0.93, "modes": [{"frequency_cm-1": 185, "symmetry": "Bu", "allowed_in": "infrared", "gruneisen_parameter": 2.02, "slope_cm-1_per_GPa": 2.2, "kinetic_energy_and_motion": "Zn 70%, Mg 21%"}, {"frequency_cm-1": 192, "symmetry": "Bu", "allowed_in": "infrared", "gruneisen_parameter": 2.01, "slope_cm-1_per_GPa": 2.3, "kinetic_energy_and_motion": "Zn 71%, Mg 19%"}, {"frequency_cm-1": 196, "symmetry": "Au", "allowed_in": "infrared", "gruneisen_parameter": 2.01, "slope_cm-1_per_GPa": 2.3, "kinetic_energy_and_motion": "Zn 69%, Mg 22%"}, {"frequency_cm-1": 276, "symmetry": "Bu", "allowed_in": "infrared", "gruneisen_parameter": 1.91, "slope_cm-1_per_GPa": 3.1, "kinetic_energy_and_motion": "Mg 98%"}, {"frequency_cm-1": 289, "symmetry": "Bg", "allowed_in": "Raman", "gruneisen_parameter": 1.52, "slope_cm-1_per_GPa": 2.6, "kinetic_energy_and_motion": "Mg 92%"}, {"frequency_cm-1": 301, "symmetry": "Au", "allowed_in": "infrared", "gruneisen_parameter": 1.7, "slope_cm-1_per_GPa": 3.0, "kinetic_energy_and_motion": "Mg 92%"}, {"frequency_cm-1": 302, "symmetry": "Bg", "allowed_in": "Raman", "gruneisen_parameter": 1.7, "slope_cm-1_per_GPa": 3.0, "kinetic_energy_and_motion": "Mg 98%"}, {"frequency_cm-1": 342, "symmetry": "Ag", "allowed_in": "Raman", "gruneisen_parameter": 1.83, "slope_cm-1_per_GPa": 3.7, "kinetic_energy_and_motion": "O 73%, Mg 27%"}, {"frequency_cm-1": 344, "symmetry": "Bu", "allowed_in": "infrared", "gruneisen_parameter": 1.34, "slope_cm-1_per_GPa": 2.7, "kinetic_energy_and_motion": "Mg 92%"}, {"frequency_cm-1": 345, "symmetry": "Bg", "allowed_in": "Raman", "gruneisen_parameter": 2.22, "slope_cm-1_per_GPa": 4.5, "kinetic_energy_and_motion": "O 95%"}, {"frequency_cm-1": 355, "symmetry": "Ag", "allowed_in": "Raman", "gruneisen_parameter": 1.57, "slope_cm-1_per_GPa": 3.3, "kinetic_energy_and_motion": "Mg 69%, O 31%"}, {"frequency_cm-1": 375, "symmetry": "Bg", "allowed_in": "Raman", "gruneisen_parameter": 1.31, "slope_cm-1_per_GPa": 2.9, "kinetic_energy_and_motion": "Mg 99%"}, {"frequency_cm-1": 379, "symmetry": "Au", "allowed_in": "infrared", "gruneisen_parameter": 1.99, "slope_cm-1_per_GPa": 4.4, "kinetic_energy_and_motion": "Mg 59%, O 40%; stretches Mg–O"}, {"frequency_cm-1": 380, "symmetry": "Bu", "allowed_in": "infrared", "gruneisen_parameter": 2.11, "slope_cm-1_per_GPa": 4.7, "kinetic_energy_and_motion": "O 58%, Mg 41%; stretches Mg–O"}, {"frequency_cm-1": 384, "symmetry": "Bu", "allowed_in": "infrared", "gruneisen_parameter": 2.3, "slope_cm-1_per_GPa": 5.2, "kinetic_energy_and_motion": "O 59%, Mg 41%; stretches Mg–O"}, {"frequency_cm-1": 389, "symmetry": "Bg", "allowed_in": "Raman", "gruneisen_parameter": 2.05, "slope_cm-1_per_GPa": 4.7, "kinetic_energy_and_motion": "O 94%; stretches Mg–O"}, {"frequency_cm-1": 390, "symmetry": "Bu", "allowed_in": "infrared", "gruneisen_parameter": 2.11, "slope_cm-1_per_GPa": 4.8, "kinetic_energy_and_motion": "O 83%, Mg 17%; stretches Mg–O"}, {"frequency_cm-1": 401, "symmetry": "Au", "allowed_in": "infrared", "gruneisen_parameter": 1.71, "slope_cm-1_per_GPa": 4.0, "kinetic_energy_and_motion": "Mg 80%, O 19%; stretches Mg–O"}, {"frequency_cm-1": 403, "symmetry": "Ag", "allowed_in": "Raman", "gruneisen_parameter": 1.92, "slope_cm-1_per_GPa": 4.5, "kinetic_energy_and_motion": "O 84%, Mg 16%; stretches Mg–O"}, {"frequency_cm-1": 403, "symmetry": "Au", "allowed_in": "infrared", "gruneisen_parameter": 1.84, "slope_cm-1_per_GPa": 4.3, "kinetic_energy_and_motion": "O 96%; stretches Mg–O"}, {"frequency_cm-1": 407, "symmetry": "Bu", "allowed_in": "infrared", "gruneisen_parameter": 1.52, "slope_cm-1_per_GPa": 3.6, "kinetic_energy_and_motion": "Mg 85%"}, {"frequency_cm-1": 423, "symmetry": "Ag", "allowed_in": "Raman", "gruneisen_parameter": 1.43, "slope_cm-1_per_GPa": 3.5, "kinetic_energy_and_motion": "Mg 85%"}, {"frequency_cm-1": 431, "symmetry": "Bg", "allowed_in": "Raman", "gruneisen_parameter": 1.57, "slope_cm-1_per_GPa": 4.0, "kinetic_energy_and_motion": "Mg 94%"}, {"frequency_cm-1": 465, "symmetry": "Bu", "allowed_in": "infrared", "gruneisen_parameter": 1.54, "slope_cm-1_per_GPa": 4.2, "kinetic_energy_and_motion": "O 98%"}, {"frequency_cm-1": 475, "symmetry": "Bg", "allowed_in": "Raman", "gruneisen_parameter": 1.25, "slope_cm-1_per_GPa": 3.5, "kinetic_energy_and_motion": "O 95%"}, {"frequency_cm-1": 496, "symmetry": "Bu", "allowed_in": "infrared", "gruneisen_parameter": 1.59, "slope_cm-1_per_GPa": 4.6, "kinetic_energy_and_motion": "O 97%"}, {"frequency_cm-1": 498, "symmetry": "Bg", "allowed_in": "Raman", "gruneisen_parameter": 1.47, "slope_cm-1_per_GPa": 4.3, "kinetic_energy_and_motion": "O 99%; stretches Mg–O"}, {"frequency_cm-1": 510, "symmetry": "Au", "allowed_in": "infrared", "gruneisen_parameter": 1.28, "slope_cm-1_per_GPa": 3.8, "kinetic_energy_and_motion": "O 100%"}, {"frequency_cm-1": 513, "symmetry": "Ag", "allowed_in": "Raman", "gruneisen_parameter": 1.18, "slope_cm-1_per_GPa": 3.5, "kinetic_energy_and_motion": "O 98%"}, {"frequency_cm-1": 520, "symmetry": "Bu", "allowed_in": "infrared", "gruneisen_parameter": 0.93, "slope_cm-1_per_GPa": 2.8, "kinetic_energy_and_motion": "Mg 94%"}, {"frequency_cm-1": 525, "symmetry": "Au", "allowed_in": "infrared", "gruneisen_parameter": 1.29, "slope_cm-1_per_GPa": 4.0, "kinetic_energy_and_motion": "O 100%"}, {"frequency_cm-1": 528, "symmetry": "Ag", "allowed_in": "Raman", "gruneisen_parameter": 1.31, "slope_cm-1_per_GPa": 4.0, "kinetic_energy_and_motion": "O 100%; stretches Mg–O"}, {"frequency_cm-1": 575, "symmetry": "Ag", "allowed_in": "Raman", "gruneisen_parameter": 1.18, "slope_cm-1_per_GPa": 4.0, "kinetic_energy_and_motion": "O 100%"}], "bulk_modulus_GPa": 171, "percent_change_of_axes_for_1_percent_of_volume": {"a": 0.33, "b": 0.34, "c": 0.33}}, "ground_state": {"method": "r²SCAN", "program": "dft", "energy_above_hull_meV_per_atom": 15, "magnetic_order": "none"}, "notes_on_the_results": {"notes": ["A separate calculation of its harmonic spectrum, by frozen waves, found no imaginary mode at its own wavevectors."]}, "run_times": {"this_property": ["r²SCAN relaxation in a fixed cell, 7 runs (12 atoms, 7×7×7 k-mesh): from 7 s (1 step) to 11 s (3 steps) on 16 vCPUs (AMD EPYC), summing to 66 s.", "r²SCAN DFPT Γ-point phonons with their ground state, 3 runs (12 atoms, 84 k-points): 16 to 22 s each on 16 vCPUs (Intel Xeon), summing to 56 s.", "Together these used 33 vCPU-minutes."]}}